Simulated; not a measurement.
{"formula": "Li4Dy3TmTe8", "space_group": "R-3m", "property": "effective masses", "method": {"name": "r²SCAN+rVV10 without spin–orbit coupling or phonons, as the bare bands' conductivity masses, averaged over each edge's carriers at 300 K", "program": "Our DFT code and BoltzTraP2 26.3.1", "known_error": "We have no test with 4f electrons in the core, and in our tests against HSE06 with spin–orbit coupling, r²SCAN's mean masses were 8% off for the electrons of 12 semiconductors and 13% off for the holes of nine, which were mostly too light."}, "notes": ["A carrier's mass is the harmonic mean over directions.", "The distance to the next band is the least at one k-point, among the states within 0.1 eV of the edge.", "Spin–orbit coupling on its heavy atoms can change the masses markedly.", "Real 4f levels, which are left out, can lie within the gap, and then take the place of a band edge.", "The calculated cell is nearly 4 copies of a smaller one. That folds the bands, so the next band can be the same one, brought from another wavevector.", "The remaining notes are on the crystal's structure and ground state.", "Dy and Tm are calculated as trivalent, with their 4f electrons held in the core, so those moments and levels are left out. Their PAW files are pslibrary's, regenerated with an added f projector that was set by agreement with VASP.", "Tm's empty 4f level may really lie below the conduction band, and narrow the gap.", "The gap in r²SCAN+rVV10 is typically 20 to 30% too narrow, by our tests.", "With spin–orbit coupling a gap in r²SCAN+rVV10 is usually too narrow, so it needn't be nearer the real one than the gap without.", "The ground state's values with spin–orbit coupling are our DFT code's without it, plus the changes that VASP finds in r²SCAN, since our DFT code can't add it with our PAW files that hold 4f electrons in the core."], "caution": "The crystal's structure or ground state is in some doubt; see the notes after the results.", "values": {"electron_mass_mₑ": 0.42, "electron_masses_by_direction_mₑ": {"in the ab plane": 0.38, "along c": 0.52}, "electron_density_of_states_mass_mₑ": 0.91, "effective_density_of_conduction_states_at_300_K_per_cm3": 2.2e+19, "distance_to_the_next_conduction_band_eV": 0.01, "hole_mass_mₑ": 0.57, "hole_masses_by_direction_mₑ": {"in the ab plane": 0.81, "along c": 0.37}, "hole_density_of_states_mass_mₑ": 1.8, "effective_density_of_valence_states_at_300_K_per_cm3": 6.1e+19, "distance_to_the_next_valence_band_eV": 0.0}, "structure": {"cell": {"a": 8.607, "c": 21.025}, "sites": [["Li", "3a", 0, 0, 0], ["Li", "9e", 0.5, 0, 0], ["Dy", "9d", 0.5, 0, 0.5], ["Tm", "3b", 0, 0, 0.5], ["Te", "6c", 0, 0, 0.2517], ["Te", "18h", 0.1653, 0.8347, 0.5845]], "relaxed_in": "r²SCAN+rVV10", "starting_structure": "a calculated one from the Alexandria database"}, "ground_state": {"method": "r²SCAN+rVV10", "program": "our DFT code", "energy_above_hull_meV_per_atom": 1, "magnetic_order_without_4f_moments": "none"}, "notes_on_the_results": {"notes": ["The remaining notes are on the crystal's structure and ground state.", "The ground state's band edges weren't searched for again with spin–orbit coupling, so its gap with that may be too wide."]}, "run_times": {"this_property": ["Our DFT code, r²SCAN+rVV10 single point with band energies, 6 runs (16 atoms, 3×3×3 k-mesh): from 8 s (bands at 19 k-points) to 52 s (bands at 320 k-points) on 16 vCPUs, summing to 3.4 min.", "Our DFT code, r²SCAN+rVV10 single point with band energies (16 atoms, 3×3×3 k-mesh, bands at 1 k-point): 18 s on 4 vCPUs (Intel Xeon).", "BoltzTraP2, band interpolation and Boltzmann transport (16 atoms, 6 bands, 602 irreducible k-points): 9 s on 4 vCPUs (Intel Xeon).", "Together these used 56 vCPU-minutes."]}}